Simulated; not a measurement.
{"property": "core-level binding energies and their shifts (XPS)", "surface": "bare Ru(0001)", "species": "Cl (chlorine atom), adsorbed whole. It is bonded to 3 Ru of the surface, in a hollow with no atom of the next layer beneath it.", "structure_from": "r²SCAN+rVV10 in our DFT code relaxed it, after a search with a learned potential. It's the lowest structure found in which the adsorbate stays whole, and its reactions, which may lead lower, weren't searched for. In that functional it lies at -4.17 eV from the clean slab and the free adsorbate.", "series": ["Core levels after adsorption of single atoms on bare Ru(0001), changing the element", "Core levels after adsorption of Cl on the close-packed faces of bare metals, changing the metal", "Core levels after adsorption of Cl on the metals, nitrides and oxides that meet in selective deposition, changing the surface", "Core levels after adsorption of Cl on Ru(0001), changing how the surface is ended"], "slab": "The slab was cut from the bulk crystal, with 4 atomic layers. The lowest 2 are held at the bulk's places. Here its cell has 64 Ru and Cl in all, on 1.01 nm², which makes 0.99 of the added species per nm².", "definition": "A binding energy is the energy that takes one electron out of that atom's core shell, with the other electrons relaxed and the nuclei held, as in the main line of an X-ray photoelectron spectrum (XPS). It counts from the Fermi level. For a shift from a gas, the clean face's work function is added. A shift is this line less the other, so that a positive one is a higher binding energy. Its initial-state part is the change in the depth of the shell's Kohn–Sham level without a hole, and its final-state part is the rest, which is negative where the hole is better screened. Satellites, multiplets and vibrations are left out.", "method": "Plane-wave PAW DFT in VASP 6.6.1, in r²SCAN, RPBE and PBEsol, all on that one structure, with a cutoff of 450 eV, real-space projectors, Gaussian smearing of 0.15 eV, a shifted 3×3 mesh, and the Coulomb kernel cut off across the vacuum. The PAW files are Ru and Cl_GW. Each energy is the difference of two self-consistent total energies, with and without the hole (ΔSCF). The hole is spherical and has no spin, and the rest of the core is frozen. The runs have no spin. The electron goes to the Fermi level. Our own classical correction, for a charge and its mirror image with the calculated dipole, takes out the repulsion of the hole's periodic images. Charges are Bader's, from critic2, and count the hole's own. They're only a rough guide to a shift, since a hole makes its atom's basin swell, and the border between two atoms of one element moves easily. So a species' gain of Bader electrons overstates what the hole draws from the slab, most of all where its atom is bonded to the surface. A bond here is a distance within about 0.4 Å of the sum of two covalent radii.", "scale": "The calculation gives only differences, so each functional is made to match one measured line of each element, which no shift depends on: Cl 2p3/2 at 207.39 eV in HCl gas (as given by Beach, 1985); Ru 3d5/2 at 280 eV from the Fermi level in ruthenium (as given by the X-Ray Data Booklet).", "known_errors": "Our lab check was on faces of metals, clean and with atoms or small molecules. r²SCAN missed 19 measured shifts of the substrate's own top atoms by 0.07 eV on average, or 20% of their mean size (RPBE by 0.06 eV and PBEsol by 0.06 eV), and by 0.1 at most, and had the right sign in 15 of the 15 of 0.2 eV or more. It missed 34 binding energies by 0.20 eV on average, or 0.05% (RPBE by 0.26 eV and PBEsol by 0.27 eV), and by 0.7 at most. In a change of those from one species or surface to another it missed by 0.29 eV, or 23% of the changes' mean size. That met our own marks. On the molecules by which we chose the PAW files, r²SCAN's shifts differed on average from those of all-electron PySCF, whose whole core relaxes, by 0.09 eV for Cl (3%; 7 molecules; 0.03 eV in the final-state part alone) and 0.34 eV for Ru (5%; 3 molecules; 0.07 eV in the final-state part alone). In tests on Al, Cu or Ru, a line moved by 0.02 eV on average and 0.07 at most with the holes twice as far apart, at the same coverage (6 holes, in PBEsol); by 0.01 eV on average and 0.02 at most with a finer k-mesh (6 holes, in PBEsol); by 0.04 eV on average and 0.14 at most with a cutoff of 600 eV and exact projectors (6 holes, in r²SCAN). At the top of a tall species the holes' distance moved one by 0.11 eV. No thicker slab of a metal was tested. No shift of a surface species from a free molecule was checked against measurements, and such a one also has the error of the face's vacuum level. The lines are for this coverage, and include the field of the species in the other cells. In three PBEsol tests outside metals, a quarter of the coverage moved a line by 0.14 to 0.37 eV, or 14 to 27% of the species' change to the vacuum level. A line also depends on its structure: bonds 0.02 Å shorter moved one molecule's Hf 4f by 0.22 eV.", "substrate": {"about": "Its own lines are of a hole in a supercell of 96 atoms of the bulk crystal, at the slab's calculated lattice. The scales' crystals have lattices of their own, so even a pure metal's line can differ a little from the one that sets its scale.", "binding_energy_eV": {"Ru 3d5/2": {"r²SCAN": 279.99, "RPBE": 280.0, "PBEsol": 279.99}}, "clean_face's_work_function_eV": {"r²SCAN": 5.05, "RPBE": 4.87, "PBEsol": 5.17}, "work_function_with_the_species_in_r²SCAN_eV": 4.99}, "lines": [{"line": "Cl 2p3/2", "atom": "Cl1", "which_is": "Cl, bonded to 3 Ru of the surface", "atoms_like_it_with_itself": 1, "bond_lengths_ang": {"surface Ru": [2.47, 2.48, 2.48]}, "height_over_the_clean_face's_outermost_heavy_atom_ang": 1.9, "binding_energy_eV": {"r²SCAN": 198.85, "RPBE": 198.93, "PBEsol": 198.98}, "shifts": [{"from": "free HCl's Cl bonded to H", "eV": {"r²SCAN": -3.49, "RPBE": -3.59, "PBEsol": -3.24}, "initial-state_part_in_r²SCAN_eV": 1.03, "final-state_part_in_r²SCAN_eV": -4.52}], "in_r²SCAN": {"bader_charge_without_and_with_the_hole_e": [-0.47, -0.03], "species'_gain_of_bader_electrons_with_the_hole": 0.56, "correction_for_the_hole's_images_already_included_eV": -0.01}}, {"line": "Ru 3d5/2", "atom": "Ru2", "which_is": "surface Ru bonded to 9 Ru, and to Cl of the species", "atoms_like_it_with_itself": 3, "bond_lengths_ang": {"Ru": "2.59 to 2.73", "species Cl": [2.47]}, "height_over_the_clean_face's_outermost_heavy_atom_ang": 0.0, "binding_energy_eV": {"r²SCAN": 279.73, "RPBE": 279.74, "PBEsol": 279.77}, "shifts": [{"from": "the substrate's own line", "eV": {"r²SCAN": -0.27, "RPBE": -0.25, "PBEsol": -0.23}, "initial-state_part_in_r²SCAN_eV": -0.2, "final-state_part_in_r²SCAN_eV": -0.07}], "in_r²SCAN": {"bader_charge_without_and_with_the_hole_e": [0.07, -0.2], "correction_for_the_hole's_images_already_included_eV": 0.0}}], "agreement_of_the_functionals": {"shifts_whose_sign_they_agree_on": 2, "shifts_whose_sign_they_disagree_on": 0, "their_mean_span": "0.20 eV, or 10% of the shifts' mean size"}, "clean_face's_top_atoms'_binding_energies_in_r²SCAN_eV": ["Ru bonded to 9 Ru, 0.0 Å deep: 279.65", "Ru bonded to 12 Ru, 2.0 Å deep: 280.16"], "structure": {"about": "In Å, with z along the outward normal. The atoms with lines are numbered, and the rest of the species and the slab's nearest atoms follow.", "cell_ang": [[10.788, 0.0, 0.0], [-5.394, 9.343, 0.0], [0.0, 0.0, 19.0]], "atoms": ["Cl1 0.00 0.00 0.00", "Ru2 -1.34 0.77 -1.92", "Ru 0.01 -1.56 -1.92", "Ru 1.36 0.77 -1.92", "Ru -1.34 -0.79 -3.98", "Ru -2.69 1.55 -3.98", "Ru 0.01 1.56 -3.98", "Ru -4.05 0.77 -1.94", "Ru -2.70 3.12 -1.94", "Ru -2.72 -1.58 -1.93", "Ru 0.01 3.15 -1.93"]}, "run_times": ["the ground state of a slab in VASP, in PBEsol and then RPBE and then r²SCAN (65 atoms): 915 s on 16 vCPUs (AMD EPYC).", "a core hole of a slab in VASP, in PBEsol and then RPBE and then r²SCAN, 2 runs (65 atoms): 1,242 to 1,250 s each on 16 vCPUs (Intel Xeon)."]}